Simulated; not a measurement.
{"case": "Hf in place of Ti at the interface of TiSi(101) on Si(001)", "method": "The results below are calculated by density functional theory, and not measured. Each follows the name of its functional. The learned potential PET-MAD relaxed 160 starting structures. From its lowest, r²SCAN in our DFT code (PAW, 500 eV, Gaussian smearing of 0.1 eV) relaxed 12 to 0.02 eV/Å on a shifted 3×3 k-mesh, and gave the listed sites' values on 6×6. The slab has a dipole correction. Its two ends are held, at the distance that PET-MAD's relaxation or else the clean cell gave, unless r²SCAN's stress across it was over 0.3 GPa and so reset that. HSE06, also in our DFT code, ran on the whole cell at r²SCAN's structures. Its value is its difference from r²SCAN on 4×4, added to r²SCAN's. Taking that on 3×3 instead moves the energies and shifts that are given by up to 0.01 eV. For 3 of HSE06's sites our DFT code warned that a state with a gap or unpaired electrons might lie lower, which wasn't pursued. Band edges are the bulk crystal's in the same functional, placed in the cell by the potential at its atoms. For the lower density, only each region's lowest site, and any undistorted rival of a distorted one, were relaxed again by r²SCAN in a wider cell, with spin where they had it and values on 3×3. The meshes leave a change of under about 0.03 eV between the densities unresolved. A site has spin only where a moment is given. Nothing has spin–orbit coupling.", "check_against_measurements": "This method failed its check against measurements: r²SCAN missed 14 segregation and partition energies at silicides and germanides by 0.46 eV (root mean square), against 0.28 eV for guessing zero, though nearly all of those rest on one study each and about half weren't at equilibrium. Its shifts at the lowest site missed 22 measured changes in the effective barrier, mostly at unknown densities of dopant, by 0.26 eV, against 0.29 eV for guessing no change, and had the right sign for only 11 of the 15 that were 0.1 eV or more. No measurement tested the segregation energy from the semiconductor's interior, which site is lowest, the barriers themselves, or any value in HSE06 or at the lower density.", "numerical_checks": "In 24 cases at contacts, r²SCAN single points in VASP came within 0.08 eV of our DFT code's for one segregation energy each and any shift, and a finer k-mesh moved those by up to 0.04 eV. A longer search found no lower site for that energy but for a form of Se in Si that only a dense sheet can take. A slab thinner by a fifth moved four dopants' energies at one contact by up to 0.07 eV from the semiconductor's interior and 0.13 eV from the metal's.", "limits": "This is one ordered interface at 0 K, with one dopant atom in each cell. It has no steps, dislocations, vacancies, clusters or second phases, which can dominate a real sample, and nothing tests whether so much of the dopant would dissolve.", "interface": "Calculated figures here are r²SCAN's, unless another method is named. TiSi (FeB type, space group Pnma, with a = 6.51, b = 3.63 and c = 4.99 Å before straining) is laid with its (101) face on Si(001), and its [0 1 0] direction along the semiconductor's [1 −1 0]. The semiconductor has r²SCAN's own lattice, and the contact is strained to fit it, by +6.0% along that direction and −6.1% across it. This orientation was picked because it fits a small cell, and needn't be the one in which a real film grows. The Si ends in a plane of 4 Si, with 2 bonds between those atoms. The next plane has 4 Si and 2 Ti, and the one over it 4 Si and 2 Ti. The bonds from the semiconductor to the contact, up to 1.2 times the sum of the covalent radii, are 8 Si–Ti of 2.70 to 2.83 Å and 2 Si–Si of 2.55 Å. The slab has 30 Å of the semiconductor under 13 Å of the contact. The contact's far face is held on the strained crystal's sites, and is bare. Hydrogen closes every bond of the semiconductor's far face. The learned potential PET-MAD searched over where each crystal ends and how the two lie, with single atoms of Ti and Si added or removed, and r²SCAN relaxed 10 of its lowest structures. The lowest of those was taken. Short anneals with that potential then found no lower arrangement of the same atoms. The search may have missed a lower structure, and kept only abrupt ones, so any mixing or further reaction of the two crystals is left out. The structure wasn't compared with a measured one.", "definitions": "The segregation energy is that of the cell with Hf on the lowest site found at the interface, less that with it on the lowest found in one side's interior, both in place of Ti. It is negative where the dopant prefers the interface, which reaches from about 2.7 Å under the boundary to 4.0 Å over it. The boundary is the height at which Si, below, meets TiSi. The energies in sites count from that lowest site at the interface. Every cell is neutral and has one dopant, so in an interior too the dopants form a sheet. Its carriers can pass to the other side, 1 to 2 nm away, so that reference isn't a bulk crystal's at a set Fermi level. The shift is the doped cell's barrier for electrons less the clean cell's, from the electrostatic potential at the deep atoms of each side, so that it includes any band bending in the first 1 to 2 nm. The barrier for holes changes by as much the other way. A barrier lies between the Fermi level and a band edge of bulk Si, and is negative where the Fermi level is in that band. Hf was also tried in place of Si or as an interstitial, with DFT only where the potential put that near the lowest. Sites that replace different atoms are compared at the chemical potentials that the crystals Si and TiSi set.", "dopant_density_in_1e14_per_cm2": 1.69, "segregation_energy_eV": {"from the interior of TiSi": {"r2SCAN": -0.02, "HSE06": -0.02}}, "electron_barrier_shift_eV": {"r2SCAN": -0.01, "HSE06": -0.01}, "lowest_site_at_the_interface": {"relaxed_in": "r2SCAN", "place": "the third atomic layer of TiSi", "sort": "in place of Ti", "height_over_the_boundary_A": 3.2, "neighbours": "7 Si at 2.57 to 2.89 Å and 8 Ti at 3.14 to 3.41 Å", "replaces_atom": 102}, "barriers_eV": {"r2SCAN": {"clean": {"for electrons": 0.44, "for holes": 0.34}, "doped": {"for electrons": 0.43, "for holes": 0.35}}, "HSE06": {"clean": {"for electrons": 0.6, "for holes": 0.56}, "doped": {"for electrons": 0.59, "for holes": 0.57}}}, "at_a_lower_density_in_r2SCAN": {"dopant_density_in_1e14_per_cm2": 0.84, "segregation_energy_eV": {"from the interior of TiSi": -0.02}, "electron_barrier_shift_eV": 0.0, "neighbours_at_the_interface": "7 Si at 2.58 to 2.88 Å and 8 Ti at 3.14 to 3.40 Å"}, "over_all_sorts_of_site_in_r2SCAN": {"lowest_sort": {"at the interface": "in place of Ti", "inside Si": "in place of Si", "inside TiSi": "in place of Ti"}, "segregation_energy_eV": {"from the interior of Si": -3.88, "from the interior of TiSi": -0.02}, "electron_barrier_shift_eV": -0.01}, "sites": [{"relaxed_in": "r2SCAN", "place": "the interior of Si", "sort": "in place of Si", "height_over_the_boundary_A": -15.6, "neighbours": "4 Si at 2.58 Å", "replaces_atom": 44, "counts_as_the_interface": false, "energy_eV": {"r2SCAN": 3.88}}, {"relaxed_in": "r2SCAN", "place": "the interior of Si", "sort": "in place of Si", "height_over_the_boundary_A": -15.1, "neighbours": "6 Si at 2.51 to 3.15 Å", "replaces_atom": 44, "moved_off_that_site_A": 0.9, "counts_as_the_interface": false, "energy_eV": {"r2SCAN": 3.97}, "raises_the_upper_ends_levels_against_the_lowers_by_eV": {"r2SCAN": -0.34}}, {"relaxed_in": "r2SCAN", "place": "the first atomic layer of TiSi", "sort": "in place of Ti", "height_over_the_boundary_A": 0.6, "neighbours": "9 Si at 2.65 to 2.76 Å and 3 Ti at 3.36 Å", "replaces_atom": 101, "counts_as_the_interface": true, "energy_eV": {"r2SCAN": 0.12}, "electron_barrier_shift_eV": {"r2SCAN": -0.03}}, {"relaxed_in": "r2SCAN", "place": "the second atomic layer of TiSi", "sort": "in place of Ti", "height_over_the_boundary_A": 2.2, "neighbours": "8 Si at 2.63 to 2.89 Å and 5 Ti at 3.16 to 3.23 Å", "replaces_atom": 103, "counts_as_the_interface": true, "energy_eV": {"r2SCAN": 0.23}, "electron_barrier_shift_eV": {"r2SCAN": -0.01}}, {"relaxed_in": "r2SCAN", "place": "the third atomic layer of TiSi", "sort": "in place of Ti", "height_over_the_boundary_A": 3.2, "neighbours": "7 Si at 2.57 to 2.89 Å and 8 Ti at 3.14 to 3.41 Å", "replaces_atom": 102, "counts_as_the_interface": true, "energy_eV": {"r2SCAN": 0.0, "HSE06": 0.0}, "electron_barrier_shift_eV": {"r2SCAN": -0.01, "HSE06": -0.01}}, {"relaxed_in": "r2SCAN", "place": "the third atomic layer of TiSi", "sort": "in place of Ti", "height_over_the_boundary_A": 3.5, "neighbours": "7 Si at 2.59 to 2.79 Å and 8 Ti at 3.14 to 3.39 Å", "replaces_atom": 110, "counts_as_the_interface": true, "energy_eV": {"r2SCAN": 0.07, "HSE06": 0.07}, "electron_barrier_shift_eV": {"r2SCAN": -0.01, "HSE06": -0.01}}, {"relaxed_in": "r2SCAN", "place": "the interior of TiSi", "sort": "in place of Ti", "height_over_the_boundary_A": 7.5, "neighbours": "7 Si at 2.58 to 2.81 Å and 8 Ti at 3.14 to 3.41 Å", "replaces_atom": 131, "counts_as_the_interface": false, "energy_eV": {"r2SCAN": 0.02, "HSE06": 0.02}}, {"relaxed_in": "r2SCAN", "place": "the interior of TiSi", "sort": "in place of Ti", "height_over_the_boundary_A": 8.5, "neighbours": "7 Si at 2.63 to 2.69 Å and 8 Ti at 3.15 to 3.37 Å", "replaces_atom": 130, "counts_as_the_interface": false, "energy_eV": {"r2SCAN": 0.15}}], "change_in_an_electrons_potential_energy": {"about": "In r²SCAN, with the dopant on that lowest site: the median over the other atoms in slices of 4 Å, against the deep atoms of Si.", "height_over_the_boundary_A": [-30, -27, -22, -18, -14, -10, -6, -2, 2, 6, 10, 13], "eV": [0.0, 0.0, 0.0, 0.0, 0.0, 0.0, 0.0, 0.0, 0.0, 0.0, 0.01, 0.01]}, "structures": {"about": "Cartesian positions in Å, both relaxed in r²SCAN. The doped one has the lowest site at the interface, and began from PET-MAD's relaxed structure. Atoms count from 1.", "cell": [[7.6993, 0.0, 0.0], [0.0, 7.6993, 0.0], [0.0, 0.0, 58.937]], "boundary_z": 38.38, "held_atoms": [1, 2, 9, 10, 17, 18, 25, 26, 33, 34, 35, 36, 37, 38, 39, 40, 143, 144, 146, 147, 148, 149, 154, 155, 157, 158, 159, 160], "clean": ["Si 3.558 3.859 7.873", "Si 3.905 5.785 9.158", "Si 5.826 1.935 10.518", "Si 5.789 3.859 11.877", "Si 0.015 0.010 13.238", "Si 0.017 1.935 14.599", "Si 1.942 5.784 15.960", "Si 1.942 0.009 17.321", "Si 3.558 0.010 7.871", "Si 3.905 1.934 9.159", "Si 5.826 5.784 10.518", "Si 5.789 0.010 11.878", "Si 0.015 3.859 13.238", "Si 0.017 5.784 14.599", "Si 1.942 1.934 15.960", "Si 1.942 3.859 17.322", "Si 7.407 3.860 7.876", "Si 0.057 5.785 9.161", "Si 1.977 1.935 10.519", "Si 1.940 3.860 11.879", "Si 3.865 0.010 13.239", "Si 3.867 1.935 14.600", "Si 5.792 5.784 15.960", "Si 5.792 0.009 17.321", "Si 7.407 0.011 7.877", "Si 0.057 1.935 9.160", "Si 1.977 5.784 10.519", "Si 1.940 0.010 11.879", "Si 3.865 3.859 13.239", "Si 3.867 5.784 14.600", "Si 5.792 1.934 15.960", "Si 5.792 3.859 17.322", "H 2.086 3.859 7.664", "H 4.129 3.859 6.501", "H 2.086 0.010 7.659", "H 4.132 0.010 6.502", "H 0.270 3.860 6.501", "H 5.933 3.861 7.679", "H 5.932 0.012 7.684", "H 0.266 0.010 6.500", "Si 3.867 3.859 18.683", "Si 3.867 5.784 20.044", "Si 5.792 1.933 21.404", "Si 5.792 3.858 22.764", "Si 0.018 0.009 24.129", "Si 0.018 1.936 25.489", "Si 1.943 5.779 26.847", "Si 1.943 0.006 28.202", "Si 3.868 3.860 29.581", "Si 3.867 0.009 18.682", "Si 3.867 1.933 20.043", "Si 5.792 5.784 21.405", "Si 5.792 0.009 22.767", "Si 0.018 3.857 24.124", "Si 0.018 5.780 25.487", "Si 1.943 1.936 26.850", "Si 1.943 3.859 28.217", "Si 3.868 0.005 29.560", "Si 0.018 3.859 18.683", "Si 0.018 5.784 20.044", "Si 1.942 1.933 21.404", "Si 1.942 3.858 22.764", "Si 3.867 0.009 24.129", "Si 3.867 1.936 25.489", "Si 5.792 5.779 26.847", "Si 5.792 0.006 28.202", "Si 0.018 3.860 29.581", "Si 0.018 0.009 18.682", "Si 0.018 1.933 20.043", "Si 1.942 5.784 21.405", "Si 1.942 0.009 22.767", "Si 3.867 3.857 24.124", "Si 3.867 5.780 25.487", "Si 5.792 1.936 26.850", "Si 5.792 3.859 28.217", "Si 0.018 0.005 29.560", "Si 3.868 5.793 30.936", "Si 5.792 1.918 32.286", "Si 5.792 3.852 33.621", "Si 0.018 0.026 35.060", "Si 0.018 1.956 36.416", "Si 1.943 4.908 37.554", "Si 3.868 1.921 30.927", "Si 5.792 5.797 32.298", "Si 5.792 0.013 33.684", "Si 0.018 3.820 34.972", "Si 0.018 5.747 36.340", "Si 1.943 2.476 37.736", "Si 0.018 5.793 30.936", "Si 1.943 1.918 32.286", "Si 1.943 3.851 33.621", "Si 3.868 0.026 35.060", "Si 3.868 1.956 36.416", "Si 5.793 4.908 37.555", "Si 0.018 1.921 30.927", "Si 1.943 5.797 32.299", "Si 1.943 0.013 33.684", "Si 3.868 3.820 34.972", "Si 3.868 5.747 36.341", "Si 5.792 2.475 37.736", "Ti 0.018 6.099 39.031", "Ti 1.943 6.933 41.613", "Ti 1.943 2.291 40.561", "Si 0.018 0.567 40.462", "Si 1.943 4.845 40.227", "Si 1.943 0.226 38.945", "Si 0.018 3.559 39.370", "Ti 0.018 1.436 42.909", "Ti 1.943 5.262 44.535", "Ti 0.018 4.492 41.888", "Si 0.018 3.557 44.438", "Si 1.943 0.146 44.112", "Si 1.943 3.149 42.990", "Si 0.018 6.550 43.343", "Ti 3.868 6.099 39.031", "Ti 5.792 6.933 41.613", "Ti 5.793 2.291 40.560", "Si 3.868 0.567 40.462", "Si 5.793 4.845 40.227", "Si 5.792 0.225 38.945", "Si 3.868 3.559 39.371", "Ti 3.868 1.436 42.909", "Ti 5.793 5.262 44.535", "Ti 3.867 4.492 41.888", "Si 3.868 3.557 44.438", "Si 5.793 0.146 44.111", "Si 5.793 3.149 42.990", "Si 3.868 6.550 43.343", "Ti 1.943 2.208 45.552", "Ti 0.018 4.408 46.861", "Ti 0.018 7.451 45.845", "Si 1.943 6.110 46.969", "Si 0.018 1.820 47.286", "Ti 5.792 2.208 45.552", "Ti 3.868 4.408 46.861", "Ti 3.868 7.451 45.845", "Si 5.793 6.110 46.969", "Si 3.868 1.820 47.286", "Ti 1.943 5.149 49.510", "Ti 1.943 0.538 48.501", "Si 0.018 6.525 48.433", "Si 1.943 3.115 48.041", "Ti 0.018 7.388 50.852", "Ti 1.943 3.520 52.437", "Ti 0.018 2.761 49.760", "Si 0.018 1.816 52.369", "Si 1.943 6.098 52.033", "Si 1.943 1.393 50.919", "Si 0.018 4.810 51.255", "Ti 5.793 5.149 49.510", "Ti 5.793 0.538 48.501", "Si 3.868 6.525 48.433", "Si 5.793 3.115 48.040", "Ti 3.868 7.388 50.852", "Ti 5.793 3.520 52.437", "Ti 3.868 2.761 49.760", "Si 3.868 1.816 52.369", "Si 5.793 6.098 52.033", "Si 5.793 1.393 50.919", "Si 3.868 4.810 51.255"], "doped": ["Si 3.558 3.859 7.794", "Si 3.905 5.785 9.079", "Si 5.826 1.935 10.440", "Si 5.788 3.860 11.801", "Si 0.014 0.010 13.162", "Si 0.017 1.935 14.524", "Si 1.941 5.784 15.886", "Si 1.942 0.010 17.248", "Si 3.558 0.010 7.792", "Si 3.905 1.934 9.079", "Si 5.825 5.785 10.440", "Si 5.789 0.010 11.801", "Si 0.014 3.860 13.162", "Si 0.017 5.785 14.524", "Si 1.941 1.935 15.886", "Si 1.942 3.860 17.249", "Si 7.407 3.860 7.797", "Si 0.057 5.785 9.082", "Si 1.977 1.935 10.441", "Si 1.940 3.860 11.801", "Si 3.864 0.011 13.163", "Si 3.867 1.935 14.525", "Si 5.791 5.784 15.886", "Si 5.792 0.010 17.248", "Si 7.407 0.011 7.798", "Si 0.057 1.935 9.081", "Si 1.977 5.785 10.441", "Si 1.940 0.011 11.802", "Si 3.864 3.860 13.163", "Si 3.867 5.785 14.525", "Si 5.792 1.935 15.887", "Si 5.792 3.860 17.249", "H 2.086 3.859 7.585", "H 4.129 3.859 6.422", "H 2.086 0.010 7.580", "H 4.132 0.010 6.422", "H 0.270 3.860 6.422", "H 5.933 3.861 7.600", "H 5.932 0.012 7.605", "H 0.266 0.010 6.421", "Si 3.867 3.860 18.611", "Si 3.867 5.785 19.973", "Si 5.792 1.934 21.334", "Si 5.793 3.860 22.695", "Si 0.019 0.011 24.061", "Si 0.021 1.938 25.422", "Si 1.945 5.783 26.781", "Si 1.946 0.010 28.137", "Si 3.871 3.865 29.517", "Si 3.867 0.010 18.610", "Si 3.868 1.935 19.972", "Si 5.792 5.785 21.335", "Si 5.793 0.011 22.698", "Si 0.019 3.860 24.056", "Si 0.020 5.783 25.420", "Si 1.946 1.940 26.784", "Si 1.946 3.863 28.152", "Si 3.871 0.011 29.495", "Si 0.017 3.860 18.611", "Si 0.018 5.785 19.973", "Si 1.943 1.934 21.334", "Si 1.944 3.860 22.695", "Si 3.869 0.011 24.061", "Si 3.870 1.938 25.422", "Si 5.794 5.783 26.781", "Si 5.795 0.010 28.137", "Si 0.021 3.865 29.517", "Si 0.017 0.010 18.610", "Si 0.018 1.934 19.972", "Si 1.943 5.786 21.335", "Si 1.944 0.011 22.698", "Si 3.869 3.860 24.056", "Si 3.869 5.782 25.419", "Si 5.795 1.940 26.784", "Si 5.795 3.864 28.152", "Si 0.021 0.012 29.495", "Si 3.870 5.799 30.873", "Si 5.796 1.924 32.223", "Si 5.795 3.858 33.557", "Si 0.019 0.035 35.001", "Si 0.019 1.967 36.355", "Si 1.943 4.923 37.488", "Si 3.871 1.927 30.863", "Si 5.795 5.805 32.236", "Si 5.795 0.021 33.623", "Si 0.019 3.829 34.909", "Si 0.017 5.753 36.279", "Si 1.945 2.484 37.670", "Si 0.021 5.800 30.872", "Si 1.946 1.925 32.223", "Si 1.945 3.859 33.559", "Si 3.871 0.035 35.000", "Si 3.872 1.968 36.355", "Si 5.793 4.925 37.503", "Si 0.021 1.927 30.863", "Si 1.945 5.805 32.237", "Si 1.945 0.022 33.624", "Si 3.871 3.829 34.908", "Si 3.871 5.754 36.280", "Si 5.795 2.492 37.678", "Ti 0.017 6.108 38.981", "Hf 1.942 6.942 41.570", "Ti 1.944 2.297 40.516", "Si -0.015 0.608 40.393", "Si 1.942 4.799 40.146", "Si 1.944 0.244 38.861", "Si 0.004 3.565 39.324", "Ti 0.015 1.431 42.889", "Ti 1.943 5.259 44.531", "Ti 0.013 4.487 41.862", "Si 0.019 3.552 44.421", "Si 1.943 0.153 44.137", "Si 1.943 3.147 42.965", "Si -0.006 6.537 43.360", "Ti 3.869 6.107 38.980", "Ti 5.793 6.946 41.590", "Ti 5.792 2.313 40.524", "Si 3.899 0.607 40.391", "Si 5.792 4.866 40.195", "Si 5.794 0.246 38.884", "Si 3.883 3.566 39.324", "Ti 3.870 1.431 42.889", "Ti 5.792 5.253 44.541", "Ti 3.872 4.488 41.862", "Si 3.866 3.552 44.421", "Si 5.792 0.150 44.107", "Si 5.792 3.148 42.973", "Si 3.892 6.537 43.360", "Ti 1.943 2.217 45.549", "Ti 0.021 4.408 46.852", "Ti 0.009 7.451 45.849", "Si 1.943 6.112 46.965", "Si 0.017 1.822 47.284", "Ti 5.792 2.211 45.545", "Ti 3.865 4.408 46.852", "Ti 3.877 7.451 45.849", "Si 5.793 6.105 46.973", "Si 3.868 1.822 47.284", "Ti 1.943 5.149 49.510", "Ti 1.943 0.538 48.500", "Si 0.018 6.523 48.433", "Si 1.943 3.117 48.039", "Ti 0.018 7.388 50.852", "Ti 1.943 3.520 52.437", "Ti 0.017 2.761 49.759", "Si 0.018 1.816 52.369", "Si 1.943 6.098 52.034", "Si 1.943 1.393 50.920", "Si 0.018 4.810 51.255", "Ti 5.792 5.148 49.511", "Ti 5.793 0.537 48.499", "Si 3.867 6.523 48.433", "Si 5.793 3.118 48.037", "Ti 3.868 7.388 50.852", "Ti 5.793 3.520 52.437", "Ti 3.869 2.761 49.759", "Si 3.868 1.816 52.369", "Si 5.793 6.098 52.034", "Si 5.793 1.393 50.920", "Si 3.868 4.810 51.255"]}, "run_times": ["r²SCAN relaxation in our DFT code, 16 runs (160 to 320 atoms): 181 to 477 s each on 16 vCPUs (AMD EPYC).", "search of the dopant's sites with the learned potential PET-MAD (160 atoms): 339 s on 16 vCPUs (Intel Xeon).", "r²SCAN single point in our DFT code, 24 runs (2 to 320 atoms): 3 to 583 s each on 16 vCPUs (AMD EPYC).", "HSE06 single point in our DFT code, 8 runs (160 atoms): 243 to 476 s each on 32 vCPUs (AMD EPYC).", "r²SCAN band edges of a bulk crystal in our DFT code, 2 runs (2 atoms): 5 s each on 16 vCPUs (AMD EPYC).", "HSE06 band edges of a bulk crystal in our DFT code (2 atoms): 7 s on 16 vCPUs (AMD EPYC)."]}